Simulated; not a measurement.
{"material": "rutile TiO₂ with 4 Ga for Ti and 4 Sb for Ti in 8 formula units, in the lowest arrangement found, stress-free", "wanted": "its permittivity, soft modes and gap, as a capacitor's dielectric", "series": ["rutile TiO₂ with 4 Ga for Ti in 8 formula units, made neutral, in the lowest arrangement found, stress-free: what makes it neutral changes", "rutile TiO₂ with 4 M for Ti and 4 Sb for Ti in 8 formula units, in the lowest arrangement found, stress-free: M changes", "rutile TiO₂ with 4 Ga for Ti and 4 M for Ti in 8 formula units, in the lowest arrangement found, stress-free: M changes", "rutile TiO₂ with n times 1 Ga for Ti and 1 Sb for Ti, in the lowest arrangement found, stress-free: the share changes"], "method": "Plane-wave PAW DFT in VASP 6.6.1 (a patched build, r10), at 0 K and without spin, in a neutral periodic cell, Ga₄Sb₄O₁₆. It has a cutoff of 600 eV, mostly the GW potentials, a correction for Pulay stress, and 16 k-points, moved a quarter of a step off Γ. The learned potential PET-MAD relaxed all 7 distinct arrangements of the added and missing atoms. It then searched for distortions from 188 shaken starts, and PBEsol relaxed its lowest 2 minima and went on from the lowest. The arrangements had two searches, of which the second and longer favoured symmetric ones, and replaced the first only if PBEsol put it 3 meV per formula unit lower. As the cell repeats, its added Ga and Sb atoms form an endless network of sites under 4.7 Å apart. Each functional relaxed the atoms and the lattice itself, and went on downhill wherever a vibration at Γ was unstable, alone or with a strain, whose stiffness was taken from the learned potential. So only distortions with this cell's period were tried. Force constants are by central differences: along all 69 directions in PBEsol, and along the soft and polar ones (9 in r²SCAN+rVV10 and 7 in the LDA) in the others, with PBEsol's between the rest. Optical permittivities and Born charges are by perturbation theory, which VASP doesn't have for meta-GGAs. So each permittivity that is labelled r²SCAN+rVV10 has that functional's structure and forces, but PBEsol's optical part and Born charges on that structure. For fields of 1 MV/cm, the atoms are relaxed at fixed strain under the field's forces on their zero-field Born charges, with the symmetry that the field leaves. Gaps are on a finer mesh through Γ. A hybrid's is for the r²SCAN+rVV10 structure, as PBEsol's gap there plus the hybrid's change from it on a coarse mesh. The dielectric-dependent hybrid is PBE0 with its share of exact exchange set to 1 over PBEsol's mean optical permittivity there. In r²SCAN+rVV10 the force on an atom of Ga has a numerical ripple as it crosses the real-space grid. That was measured by sliding the whole crystal rigidly, at one k-point, and taken off the force constants, though some of it remains in the structure and in the values in a field. ", "definitions": "Permittivities are relative and at fixed strain, for one domain with classical ions at 0 K, and have no part from moving walls, hopping defects or carriers. a, b and c are the conventional axes of the ideal rutile structure, as this cell deforms them. Where it shears them, values along a, b and c are along the three perpendicular directions that lie nearest to them. A mean is a third of the trace. A numerical range is for every force constant being 0.1 eV/Å² stiffer or softer, and a permittivity is given as over a value where a direction that carries a dipole is too flat to resolve. The permittivity between two fields is the change in electric displacement over the change in field, each applied to the relaxed cell. An axis's soft mode is the lowest transverse vibration that gives at least a tenth of the ions' permittivity along it, or else the one that gives most. Where several give about a tenth, a slight change in the forces can change which that is. A negative frequency is an imaginary one. A polar distortion is one that allows a polarisation which the ions on their ideal sites wouldn't, and may be only a dopant's off-centring. Shifts are from the nearest ideal sites, less the anions' mean shift. Their polarisation has no part from the electrons, and includes that of the atoms that move around a dopant or vacancy, which isn't ferroelectricity. Space groups hold within 0.012 Å, and coordinations are Hoppe's effective ones. A cell's framework is the bonds of the cations on Ti's sites, up to 1.3 times each one's mean length. The cell counts as its phase while it keeps most of the ideal framework's bonds, gains few others, and keeps roughly its shape, so it may be tilted, distorted, or rebuilt around a dopant.", "known_errors": ["Against measurements, where the first method is judged by marks that were set beforehand. In these checks alone, a cell with any polar distortion counts as having a 1/ε of 0, since none of the measured crystals is ferroelectric.", "1/ε of rutile, anatase, SnO₂ and GeO₂ at room temperature, in r²SCAN+rVV10, PBEsol and the LDA: 7 values are off by a mean 27%, 31% and 21%, or with signs −23%, −31% and −19% (mark 20%). That misses.", "1/ε of rutile, titanates and BaZrO₃ under 50 K, in r²SCAN+rVV10, PBEsol and the LDA: 6 values are off by a mean 32%, 49% and 31%, or with signs −27%, −49% and −2.7% (mark 20%). That misses.", "1/ε between undoped oxides or their axes, in r²SCAN+rVV10, PBEsol and the LDA: 20 changes are off by 23%, 24% and 26% of their mean size (mark 50%); the sign is right in 20, 20 and 20 of 20 (mark 80%). That passes. Scored again afterwards, with each polar cell's own permittivity: 20 changes are off by 24%, 26% and 26% of their mean size; the sign is right in 20, 19 and 20 of 20.", "1/ε with doping or alloying, in rutile, perovskites and MgO, where Al in rutile has only a sign, in r²SCAN+rVV10, PBEsol and the LDA: 7 changes are off by 132%, 122% and 136% of their mean size (mark 50%); the sign is right in 8, 5 and 7 of 10 (mark 80%). That misses. Scored again afterwards, with each polar cell's own permittivity: 7 changes are off by 62%, 72% and 63% of their mean size; the sign is right in 8, 6 and 7 of 10.", "SrTiO₃'s permittivity between ±1 MV/cm at room temperature, from a fit that is probably extrapolated, and which of two directions in rutile a field lowers more, in r²SCAN+rVV10, PBEsol and the LDA: 1 value is off by 39%, 54% and 17%, or with signs 39%, 54% and 17% (mark 30%); the sign is right in 1, 1 and 1 of 1 (mark 100%). That misses.", "Undoped oxides' soft modes at room temperature, in r²SCAN+rVV10, PBEsol and the LDA: 11 values are off by a mean 17%, 27% and 15%, or with signs −14%, −27% and −9% (mark 15%). That misses.", "Undoped oxides' lattice constants at room temperature, in r²SCAN+rVV10, PBEsol and the LDA: 12 values are off by a mean 0.2%, 0.3% and 1.2%, or with signs −0.2%, −0.3% and −1.2% (mark 0.5%). That passes.", "Undoped oxides' optical permittivity, which for the first method is PBEsol's on its structure, in r²SCAN+rVV10, PBEsol and the LDA: 7 values are off by a mean 15%, 16% and 15%, or with signs 15%, 16% and 15% (mark 10%). That misses.", "Undoped oxides' gaps, mostly optical ones, in HSE06, the dielectric-dependent hybrid, r²SCAN+rVV10, PBEsol and the LDA: 18 values are off by a mean 8%, 6%, 29%, 42% and 40%, or with signs −2.6%, 3.0%, −29%, −42% and −40% (mark 10%); 11 changes are off by 38%, 20%, 38%, 48% and 43% of their mean size (mark 50%); the sign is right in 10, 11, 10, 9 and 10 of 11 (mark 80%). That passes.", "Undoped rutile TiO₂ is much too soft here. Its permittivity in r²SCAN+rVV10 is about 270 along a and 440 along c, against a measured 90 and 167 at room temperature, and 115 and 251 at 4 K (Samara and Peercy). So it probably turns polar too readily with strain or dopants. In PBEsol even the stress-free crystal distorts, by its vibration at (½, ½, ¼), which the real one doesn't.", "A ferroelectric cell's permittivity is that of one frozen domain. So a dopant or strain that makes it more polar can lower it here, and yet raise it at room temperature, by bringing the Curie point nearer. No such permittivity has a check against measurements.", "A finer k-mesh moved a soft mode's force constant by up to 0.1 eV/Å² in rutile, anatase and SrTiO₃, which is about 3% of a permittivity of 100, and 30% of one of 1,000. Equivalent axes can differ by as much. Four cases were repeated whole on finer meshes, which moved their gaps by under 1%.", "In the first 63 repeats in Quantum ESPRESSO, with other potentials, PBEsol's 1/ε differed by a median 3%. Soft crystals differed more: KTaO₃'s permittivity was about 330 here and 2,500 there, and BaO's 109 and 75.", "A doped cell is one arrangement, and not an average over them. So the arrangement, and the cell's shape, can decide the sign of a change, and of a trend with the share.", "The learned potential slightly favours polar forms. Of the first 135 cells that were searched again from another seed, two ended lower, by 1 and 4 meV per formula unit. "], "doubts": ["Some of these results are doubtful; see the notes after them."], "static_permittivity_along_a_b_c": {"r²SCAN+rVV10": [13.1, 13.1, 10.6], "PBEsol": [14.5, 14.5, 11.0], "LDA": [13.6, 13.6, 10.6]}, "mean_static_permittivity": {"r²SCAN+rVV10": 12.3, "PBEsol": 13.3, "LDA": 12.6}, "optical_permittivity_along_a_b_c": {"PBEsol on the r²SCAN+rVV10 structure": [4.47, 4.47, 4.78], "PBEsol": [4.59, 4.59, 4.89], "LDA": [4.41, 4.41, 4.74]}, "along b (the most polarisable axis in PBEsol)": {"static_permittivity's_numerical_range": {"r²SCAN+rVV10": [13.0, 13.2], "PBEsol": [14.4, 14.6], "LDA": [13.5, 13.7]}, "permittivity_between_fields_of_±1_MV_per_cm": {"r²SCAN+rVV10": 13.0, "PBEsol": 14.5, "LDA": 13.6}, "polarisation_gained_in_each_field_uC_per_cm2": {"r²SCAN+rVV10": [1.07, 1.07], "PBEsol": [1.19, 1.19], "LDA": [1.12, 1.12]}, "energy_stored_in_each_field_J_per_cm3": {"r²SCAN+rVV10": [0.53, 0.53], "PBEsol": [0.6, 0.6], "LDA": [0.56, 0.56]}}, "soft_mode_along_a_b_c_per_cm": {"r²SCAN+rVV10": [266, 266, 325], "PBEsol": [245, 245, 314], "LDA": [251, 251, 323]}, "its_share_of_the_ions'_permittivity": {"r²SCAN+rVV10": [0.61, 0.61, 0.18], "PBEsol": [0.64, 0.64, 0.16], "LDA": [0.64, 0.64, 0.15]}, "the_cell's_lowest_and_highest_optical_vibration_per_cm": {"PBEsol": [110, 764]}, "gap_eV": {"r²SCAN+rVV10": 1.86, "PBEsol": 0.98, "LDA": 1.25, "HSE06": 3.05, "dielectric-dependent hybrid": 3.46}, "dielectric-dependent_hybrid's_share_of_exact_exchange": 0.219, "space_group": {"r²SCAN+rVV10": "P-42_1m", "PBEsol": "P-42_1m", "LDA": "P-42_1m"}, "a_b_c_A": {"r²SCAN+rVV10": [4.597, 4.597, 3.05], "PBEsol": [4.623, 4.623, 3.061], "LDA": [4.576, 4.576, 3.041]}, "angles_deg": {"r²SCAN+rVV10": [90.0, 90.0, 90.0], "PBEsol": [90.0, 90.0, 90.0], "LDA": [90.0, 90.0, 90.0]}, "volume_per_formula_unit_A3": {"r²SCAN+rVV10": 32.23, "PBEsol": 32.72, "LDA": 31.84}, "what_explains_them_in_r²SCAN+rVV10": {"by_element": {"Ga": {"mean_bond_A": 1.983, "shortest_bond_A": 1.969, "coordination": 6.0, "largest_shift_A": 0.04, "mean_PBEsol_born_charge_along_a_b_c_e": [3.27, 3.27, 3.86]}, "Sb": {"mean_bond_A": 1.981, "shortest_bond_A": 1.95, "coordination": 6.0, "largest_shift_A": 0.05, "mean_PBEsol_born_charge_along_a_b_c_e": [4.89, 4.89, 4.87]}, "O": {"largest_shift_A": 0.02, "mean_PBEsol_born_charge_along_a_b_c_e": [-2.04, -2.04, -2.18]}}, "framework's_bonds": {"ideal": 48, "lost": 0, "new": 0}, "valence_edge": {"over_the_mean_potential_at_the_oxygen_cores_eV": 122.82, "elements'_shares": {"O": 1.0}}, "conduction_edge": {"over_the_mean_potential_at_the_oxygen_cores_eV": 124.69}}, "changes": {"from": "rutile TiO₂, stress-free", "1000 over the mean static permittivity": {"r²SCAN+rVV10": 78.3, "PBEsol": 73.0, "LDA": 75.0, "methods_agree_on_the_sign": "yes"}, "the permittivity between fields of ±1 MV/cm along the most polarisable axis": {"r²SCAN+rVV10": -291.0, "PBEsol": -400.5, "LDA": -258.4, "methods_agree_on_the_sign": "yes"}, "the gap, in eV": {"r²SCAN+rVV10": -0.35, "PBEsol": -0.89, "LDA": -0.59, "HSE06": -0.35, "dielectric-dependent hybrid": 0.46, "methods_agree_on_the_sign": "no"}}, "r²SCAN+rVV10_structure": {"cell_A": [[4.597, 4.597, 0.0], [4.597, -4.597, 0.0], [-4.597, 0.0, -6.099]], "fractional_positions": {"Ga": "0.3720 0.8720 0.7440; 0.8720 0.3720 0.7440; 0.2530 0.2530 0.5060; 0.7530 0.7530 0.5060", "Sb": "0.1290 0.6290 0.2580; 0.6290 0.1290 0.2580; 0.9960 0.9960 0.9920; 0.4960 0.4960 0.9920", "O": "0.3756 0.1783 0.7512; 0.3756 0.5728 0.7512; 0.0522 0.7494 0.4988; 0.4467 0.7494 0.4988; 0.1237 0.3164 0.2473; 0.1237 0.9309 0.2473; 0.1941 0.5013 0.0027; 0.8756 0.0728 0.7512; 0.8756 0.6783 0.7512; 0.5522 0.2494 0.4988; 0.9467 0.2494 0.4988; 0.6237 0.4309 0.2473; 0.3086 0.0013 0.0027; 0.6941 0.0013 0.0027; 0.6237 0.8164 0.2473; 0.8086 0.5013 0.0027"}}, "notes_on_the_results": {"doubts": ["In PBEsol the gap is under 1 eV, where a functional's error in it weighs heavily on the permittivity."]}, "run_times": ["a search with the learned potential PET-MAD, 3 runs (24 atoms): 71 to 114 s each on 16 vCPUs (AMD EPYC).", "a search with the learned potential PET-MAD, 3 runs (24 atoms): 75 to 135 s each on 32 vCPUs (AMD EPYC, Intel Xeon).", "PBEsol relaxation in VASP, 13 runs (24 atoms): 31 to 361 s each on 16 vCPUs (AMD EPYC, Intel Xeon).", "PBEsol forces on displaced atoms in VASP, 3 runs (24 atoms): 634 to 967 s each on 16 vCPUs (AMD EPYC).", "r²SCAN+rVV10 relaxation in VASP, 4 runs (24 atoms): 408 to 2,150 s each on 16 vCPUs (AMD EPYC).", "PBEsol permittivity and Born charges by perturbation theory in VASP, 3 runs (24 atoms): 1,017 to 1,416 s each on 16 vCPUs (AMD EPYC).", "r²SCAN+rVV10 forces on displaced atoms in VASP, 5 runs (24 atoms): 986 to 1,304 s each on 16 vCPUs (AMD EPYC, Intel Xeon).", "r²SCAN+rVV10 forces on a crystal that slides across the grid in VASP, 3 runs (24 atoms): 225 to 757 s each on 16 vCPUs (AMD EPYC, Intel Xeon).", "r²SCAN+rVV10 relaxation under constant forces in VASP (24 atoms): 1,309 s on 16 vCPUs (AMD EPYC).", "r²SCAN+rVV10 levels on a fine mesh in VASP (24 atoms): 504 s on 16 vCPUs (AMD EPYC).", "PBEsol relaxation under constant forces in VASP (24 atoms): 164 s on 16 vCPUs (AMD EPYC).", "PBEsol levels on a fine mesh in VASP, 4 runs (24 atoms): 158 to 260 s each on 16 vCPUs (AMD EPYC, Intel Xeon).", "LDA relaxation in VASP, 3 runs (24 atoms): 58 to 322 s each on 16 vCPUs (AMD EPYC, Intel Xeon).", "LDA forces on displaced atoms in VASP, 2 runs (24 atoms): 375 to 454 s each on 16 vCPUs (AMD EPYC).", "LDA permittivity and Born charges by perturbation theory in VASP (24 atoms): 990 s on 16 vCPUs (AMD EPYC).", "LDA relaxation under constant forces in VASP (24 atoms): 119 s on 16 vCPUs (Intel Xeon).", "LDA levels on a fine mesh in VASP (24 atoms): 207 s on 16 vCPUs (AMD EPYC).", "HSE06 single point in VASP, 3 runs (24 atoms): 617 to 819 s each on 32 vCPUs (AMD EPYC, Intel Xeon).", "dielectric-dependent hybrid single point in VASP (24 atoms): 479 s on 32 vCPUs (AMD EPYC)."]}